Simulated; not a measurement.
{"property": "capture of carriers at a defect's level", "host": "α-quartz SiO₂", "formula": "SiO2", "space_group": "P3_221", "defect": "P on a site of Si next to Zr on a site of Si", "symbol": "P_Si–Zr_Si", "level": "(0/-1)", "series": ["Capture at the levels of P_Si–Zr_Si in α-quartz SiO₂", "Capture at the (0/-1) level of P_Si in α-quartz SiO₂, alone and with a neighbouring defect", "Capture at the (0/-1) level of Zr_Si in α-quartz SiO₂, alone and with a neighbouring defect"], "method": "Every value is calculated by DFT, and not measured, in our plane-wave PAW DFT code. Each is under its method's name: the screened hybrid HSE06; DD-r²SCAN, which is r²SCAN with a share of 1/ε∞ = 0.417 of unscreened exact exchange; the middle-range hybrid HISS; or plain r²SCAN, whose gap is too narrow. The cell has 144 sites, on r²SCAN's lattice, with one mean-value k-point and smooth cutoffs centred on 510 eV (HSE06 and HISS) and 540 eV (DD-r²SCAN and r²SCAN). Each charge's start came from a search of many sites, shapes and spins in r²SCAN and HSE06, on an earlier build. HSE06 relaxed those starts. To find two states that a downhill path joins, one charge's structure is then given the other charge and relaxed. Each method relaxed both states at those spins, and followed each along the line through the minima, with closed shells kept unpolarised. Lower electronic states were searched for at both minima's structures, and not at the other points. The points take a looser SCF tolerance than the default, which moved a test's energy by under 0.2 meV. Where the carrier leaves its orbital on the defect, the difference of the two curves is extended as a straight line. Levels have Kumagai and Oba's correction (Phys. Rev. B 89, 195205), and count from that method's own band edges. The ions beyond the cell are added, as a second vibration that a point charge displaces, to the relaxation energies, Huang–Rhys factors, light, barriers and cross-sections. Cross-sections follow Alkauskas, Yan and Van de Walle (Phys. Rev. B 90, 075202), on each method's anharmonic curves. All take HSE06's electron–phonon coupling with the bands within 26 meV of the edge, uncorrected for the cell's charge, and a point charge's Sommerfeld factor at HSE06's harmonic mean mass. That analysis is by our own code. There is no spin–orbit coupling, dispersion term, vibrational entropy or narrowing of the gap by vibrations.", "lab_check": {"result": "This kind missed most of the marks that were set before it was compared with measurements. Only its levels passed. The figures are HSE06's, mostly for Si, Ge and GaN, and no gate oxide or silicon nitride was checked.", "levels": "Passed in HSE06 and DD-r²SCAN, and missed in the other two. 55 of 57 were found, and missed by 0.13 eV on average (10% of the gap), and by up to 0.67. DD-r²SCAN's missed by 0.13, HISS's by 0.18 and r²SCAN's by 0.28. Differences within a host missed by 0.14 eV, which is 90% of their mean size, though those over 0.2 eV had the right sign in 93% of pairs. The only three in oxides (Ga₂O₃ and ZnO) were all about 0.4 eV too shallow (34 to 71% of their depth). HSE06's gaps of GaN and AlN are 8% too narrow, and the other hybrids' 5 to 16% too wide. Oxides' gaps may be further off.", "relaxation_energies": "Missed. 20 were too large by 0.17 eV on average (53% of the measured mean), as an offset and not a factor, and the other hybrids' were larger still. In GaN about 0.07 eV of that comes from how the measured ones are defined. Changes within a host were good to 28%, and those over 0.1 eV had the right sign in 96% of pairs. Ten phonon energies were 37% too low, largely as they leave out the ions beyond the cell.", "light": "Missed. All 16 energies were too low, by 0.45 eV on average (17%; DD-r²SCAN's missed by 12% and HISS's by 11%) and by up to 1.3 in ZnO, though changes over 0.2 eV within a host all had the right sign. Ten widths in GaN were within 11% on average, but their order was unreliable.", "cross_sections": "Missed badly. 30 of 44 got a value. The 16 that release under three times their relaxation energy were off by a median factor of 10, and by up to 10⁵. The other 14 were off by a median factor of about 6,000, and by up to 10¹⁰ or more, nearly all too low, as were all 7 at attractive centres.", "barriers": "Missed. The cross-sections' own had a value for only 11, which missed by 0.02 eV on average, or as much as their size. Of the 16 classical barriers on the curves, 8 were under 0.1 eV, and the rest were 0.12 to 2.3 eV. So a high barrier or a small cross-section here doesn't show that the real capture is slow."}, "known_error": "A random sample, of 69 levels of 25 defects, was repeated in HSE06 in a cell about twice as large, at one k-point. In gaps over 2 eV the levels moved by 0.3% of the gap on average, the relaxation energies by 1.5% of their mean and the barriers by 5% of theirs. In narrower gaps those were 1.3%, 7% and 27%, the last mostly in a few cases. Cross-sections typically moved under twofold, but at worst by over 10⁵ (in Ge). By the later, fuller set of those repeats, about one in nine distances between the minima, and one in seven Huang–Rhys factors, moved by 10% or more. Searching 26 crossings in all coordinates changed their barriers by about 20% of their mean, and lowered 5 by over 0.1 eV. In a small cell, VASP's HSE06 repeated 172 sums of the two relaxation energies to 0.3% of their mean in the wider gaps, and to 0.5% in the narrower. In one more it ended in another electronic state, and was 55% higher. A barrier that rests on an extended curve is rough. Searching 61 defects again, with three times the random moves, found a lower state at 7 of their 183 stable charges (4%).", "definitions": "Q is the mass-weighted distance along the straight line from the higher charge's minimum (x = 0) to the lower's (x = 1). A charge's relaxation energy is its energy at the other's structure above its own minimum. Its phonon energy is from the cell's curvature along Q about that minimum, and its Huang–Rhys factor counts the phonons in its relaxation. A barrier on the curves is the least classical energy at which the two states meet, with the carrier at its band's edge. Tunnelling or a crossing off the line can make a real activation energy far lower, and a repulsive centre's field adds to it. Marcus's is (released − λ)²/4λ, for the mean relaxation energy λ, where the two are within twofold. A capture is inverted if it releases more than the final charge's relaxation energy. Light's energies are vertical ones, between the level and that band's edge. They're given where they lie in the gap and both charges keep the carrier on the defect, and don't show that it glows. A width is at half height, for a Gaussian. It takes one vibration along the line for all those in the cell, and so is narrower than they would give wherever soft and stiff ones both take part. A cross-section is for direct capture by many phonons alone, into one final structure, and is the coefficient over √(3kT/m), with the density-of-states mass. It leaves out capture through excited or hydrogen-like states, other vibrations, Auger capture and light, so a real one can be far larger. The carrier is taken to be in its band, though many oxides trap holes by themselves. A host's atom between the sites, with an empty site beside it, has sometimes just swung aside by about 1 Å, with its bonds whole. A small v is a vacancy.", "notes_with_values_in_HSE06_unless_they_name_another_method": ["Some of these results are doubtful; see the notes after them."], "band_gap_eV": {"HSE06": 7.82, "DD-r²SCAN": 10.58, "HISS": 8.97, "r²SCAN": 6.61}, "level_above_valence_band_eV": {"HSE06": 4.83, "DD-r²SCAN": 6.64, "HISS": 5.54, "r²SCAN": 4.0}, "distance_between_the_minima_u½Å": {"HSE06": 6.87, "DD-r²SCAN": 7.2, "HISS": 6.9, "r²SCAN": 6.58}, "longest_move_of_an_atom_Å": {"HSE06": 0.57, "DD-r²SCAN": 0.61, "HISS": 0.58, "r²SCAN": 0.55}, "part_of_each_relaxation_energy_from_ions_beyond_the_cell_eV": 0.33, "states": [{"charge": 0, "net_spin_μB": 1, "structure_in_HSE06": "One P lies 0.45 Å from a 4-fold site of Si, with 4 O at 1.57 to 1.73 Å. One Zr lies 0.33 Å from a 4-fold site of Si, with 5 O at 1.92 to 2.75 Å. Those two atoms are 3.15 Å apart.", "relaxation_energy_eV": {"HSE06": 2.3, "DD-r²SCAN": 2.5, "HISS": 2.45, "r²SCAN": 2.17}, "phonon_energy_meV": {"HSE06": 27, "DD-r²SCAN": 29, "HISS": 29, "r²SCAN": 27}, "Huang_Rhys_factor": {"HSE06": 76.0, "DD-r²SCAN": 79.0, "HISS": 77.0, "r²SCAN": 72.0}}, {"charge": -1, "net_spin_μB": 0, "structure_in_HSE06": "One O lies between the sites, with 1 Si at 1.58 Å and 1 Zr at 2.16 Å. One P lies 0.76 Å from a 4-fold site of Si, with 3 O at 1.60 to 1.66 Å. One Zr lies 0.63 Å from a 4-fold site of Si, with 5 O at 1.93 to 2.16 Å. A 2-fold site of O is empty, 1.03 Å from the O, 1.83 Å from the P and 2.91 Å from the Zr.", "relaxation_energy_eV": {"HSE06": 2.61, "DD-r²SCAN": 2.92, "HISS": 2.86, "r²SCAN": 2.46}, "phonon_energy_meV": {"HSE06": 22, "DD-r²SCAN": 23, "HISS": 23, "r²SCAN": 22}, "Huang_Rhys_factor": {"HSE06": 100.0, "DD-r²SCAN": 120.0, "HISS": 110.0, "r²SCAN": 98.0}}], "electron_capture": {"reaction": "P_Si–Zr_Si(0) + e⁻ → P_Si–Zr_Si(-1)", "centre": "neutral", "energy_released_eV": {"HSE06": 2.99, "DD-r²SCAN": 3.94, "HISS": 3.43, "r²SCAN": 2.61}, "barrier_on_the_curves_eV": {"HSE06": 0.03, "HISS": 0.05, "r²SCAN": 0.0}, "Marcus's_barrier_eV": {"HSE06": 0.03, "DD-r²SCAN": 0.14, "HISS": 0.06, "r²SCAN": 0.01}, "emitted_light_eV": {"HSE06": 0.38, "DD-r²SCAN": 1.03, "HISS": 0.57, "r²SCAN": 0.15}, "its_width_at_0_K_eV": {"DD-r²SCAN": 0.65}, "absorbed_light_that_frees_the_carrier_eV": {"HSE06": 5.29, "DD-r²SCAN": 6.45, "HISS": 5.88, "r²SCAN": 4.78}, "direct_multiphonon_cross_section_at_300_K_cm²": {"HSE06": 1.1e-14, "DD-r²SCAN": 2.9e-16, "HISS": 5.2e-15, "r²SCAN": 1.8e-14}, "its_range_among_the_hybrids_in_decades": 1.6, "in_HSE06": {"coupling_eV_per_u½Å": 0.019, "coupling_taken_at": "P_Si–Zr_Si(-1)", "Sommerfeld_factor_at_300_K": 1.0, "coefficient_at_300_K_cm³_per_s": 1.8e-07, "cross_section_cm²": {"150 K": 1.4e-14, "450 K": 9.4e-15}, "its_activation_energy_near_300_K_eV": -0.01}}, "hole_capture": {"reaction": "P_Si–Zr_Si(-1) + h⁺ → P_Si–Zr_Si(0)", "centre": "attractive", "energy_released_eV": {"HSE06": 4.83, "DD-r²SCAN": 6.64, "HISS": 5.54, "r²SCAN": 4.0}, "barrier_rests_on_an_extended_curve_in": "HSE06", "barrier_on_the_curves_eV": {"DD-r²SCAN": "over 2.5", "HISS": "not found, as too few points count", "r²SCAN": "not found, as the level stops moving"}, "Marcus's_barrier_eV": {"HSE06": 0.58, "DD-r²SCAN": 1.42, "HISS": 0.79, "r²SCAN": 0.31}, "emitted_light_eV": {"HSE06": 2.53, "DD-r²SCAN": 4.13, "HISS": 3.1, "r²SCAN": 1.83}, "its_width_at_0_K_eV": {"HSE06": 0.59, "DD-r²SCAN": 0.59, "HISS": 0.59, "r²SCAN": 0.58}, "absorbed_light_that_frees_the_carrier_eV": {"HSE06": 7.44, "DD-r²SCAN": 9.55, "HISS": 8.4, "r²SCAN": 6.46}, "doubts_on_the_cross_section": "An attractive centre often captures much faster through its hydrogen-like states.", "direct_multiphonon_cross_section_at_300_K_cm²": {"HSE06": 1.2e-23, "DD-r²SCAN": "under 1e-24"}, "in_HSE06": {"coupling_eV_per_u½Å": 0.0048, "coupling_taken_at": "P_Si–Zr_Si(0)", "Sommerfeld_factor_at_300_K": 63.0, "coefficient_at_300_K_cm³_per_s": 6.9e-17, "cross_section_cm²": {"150 K": 3.5e-24, "450 K": 5.7e-23}, "its_activation_energy_near_300_K_eV": 0.08}}, "agreement_between_methods": {"the_level_lies": {"in the gap's upper half": "HSE06, DD-r²SCAN, HISS and r²SCAN"}, "the_lower_barrier_on_the_curves_is": {"the electron's": "HSE06 and DD-r²SCAN"}, "the_electron's_capture_is": {"inverted": "HSE06, DD-r²SCAN, HISS and r²SCAN"}, "the_hole's_capture_is": {"inverted": "HSE06, DD-r²SCAN, HISS and r²SCAN"}, "range_of_λ_among_the_hybrids_as_percent_of_its_mean": 10}, "atoms_in_HSE06": {"orbital_that_takes_the_carrier": "By Löwdin's projections at x = 0.4 and one k-point, which can make like atoms differ, it has 55% on P1 (mostly p), 18% on O4 (mostly p) and 10% on O3 (mostly p), and 0% on the half of the atoms that is furthest from the defect.", "bonds_and_near_distances_that_change_most_Å_from_0_to_-1": ["O4–P1 1.734 → 2.445", "O4–Zr1 2.751 → 2.165", "O7–Zr1 1.935 → 2.040", "O2–P1 1.594 → 1.661", "Si1–O4 1.631 → 1.583", "O1–P1 1.568 → 1.598"], "columns": "atom | place at x = 0, in Å from the defect's middle | move to x = 1, in Å | moments at x = 0 and 1, in μB | Bader charges likewise", "nearest_atoms": ["P1 | -0.45 1.25 0.85 | -0.13 0.28 -0.06 | 0.52 0.00 | 3.08 2.37", "Zr1 | 0.45 -1.25 -0.85 | 0.14 0.25 0.23 | 0.01 0.00 | 2.72 2.76", "O1 | -0.70 0.32 -0.39 | -0.02 0.19 -0.04 | 0.02 0.00 | -1.48 -1.48", "O2 | -1.30 0.59 2.03 | -0.06 0.02 -0.09 | 0.04 0.00 | -1.63 -1.63", "O3 | -1.47 2.44 0.37 | -0.34 0.05 -0.04 | 0.14 0.00 | -1.60 -1.64", "O4 | 1.05 0.46 1.23 | 0.42 -0.26 -0.27 | 0.17 0.00 | -1.58 -1.56", "O5 | 1.59 -2.16 0.40 | -0.25 -0.21 0.12 | 0.00 0.00 | -1.50 -1.53", "O6 | 1.62 -0.75 -2.29 | 0.14 0.02 0.13 | 0.00 0.00 | -1.48 -1.50", "O7 | -0.58 -2.63 -1.72 | 0.08 0.26 0.05 | 0.00 0.00 | -1.50 -1.55", "Si1 | 2.06 0.40 2.50 | 0.13 -0.12 -0.14 | 0.02 0.00 | 3.34 3.33"]}, "curves_in_HSE06": {"columns": "x | Q in u½Å | the cell's energy in eV above its own minimum, of P_Si–Zr_Si(0) | of P_Si–Zr_Si(-1). Brackets mark a point that the curve leaves out, as one charge's electrons are changing their state there or before it, and a dash one that wasn't obtained.", "points": ["-0.60 | -4.10 | 2.649 | (6.283)", "-0.47 | -3.24 | 1.448 | 5.034", "-0.34 | -2.32 | 0.640 | 4.035", "-0.22 | -1.51 | 0.235 | 3.330", "0.00 | 0.00 | 0.000 | 2.275", "0.20 | 1.37 | 0.128 | 1.489", "0.40 | 2.75 | 0.434 | 0.862", "0.60 | 4.12 | 0.853 | 0.398", "0.80 | 5.49 | 1.363 | 0.104", "1.00 | 6.87 | 1.971 | 0.000", "1.23 | 8.47 | 2.827 | 0.166", "1.44 | 9.88 | 3.739 | 0.627", "1.64 | 11.26 | (4.794) | 1.422", "1.84 | 12.65 | – | 2.612"]}, "host_crystal": {"primitive_cell_Å": ["4.9192 0.0000 0.0000", "-2.4596 4.2602 0.0000", "0.0000 0.0000 5.4160"], "supercell_matrix": [[-2, 1, 0], [-2, -3, 0], [2, 1, 2]], "nearest_image_Å": 13, "means_over_directions_in_r²SCAN": {"optical_permittivity": 2.4, "static_permittivity": 4.5, "mean_longitudinal_optical_phonon_meV": 124}, "masses_of_one_band_and_valley_in_HSE06": {"electron": {"density_of_states": 0.49, "harmonic_mean": 0.49}, "hole": {"density_of_states": 4.2, "harmonic_mean": 3.0}}}, "notes_on_the_results": {"notes_with_values_in_HSE06_unless_they_name_another_method": ["P_Si–Zr_Si(0) is never the lowest charge (a negative U), by at least 0.74 eV: +1 and -1 are equal at 5.57 eV from the valence band's edge.", "In DD-r²SCAN an atom moves by over 0.6 Å, so one straight vibration describes the change only roughly.", "In r²SCAN the level stops moving along the line before it reaches the valence band. An excited state, which an extended curve may follow, or other motions could still take it there, so this doesn't show that holes are captured slowly.", "A level that involves a strongly relaxed state can depend on the cell. "]}, "run_times": ["HSE06 relaxation and search for lower electronic states in our DFT code, 3 runs (144 atoms): 20 to 30 s each on one H100.", "HSE06 in our DFT code: both charges' relaxations, the points of both curves, and the searches for lower electronic states (144 atoms): 181 s on one H100.", "HSE06 relaxation of the perfect supercell, and band edges in the primitive cell, in our DFT code (144 atoms): 15 s on one H200.", "HSE06 electron–phonon couplings with the band edges in our DFT code (144 atoms): 121 s on one H100.", "DD-r²SCAN in our DFT code: both charges' relaxations, the points of both curves, and the searches for lower electronic states (144 atoms): 209 s on one H100.", "DD-r²SCAN relaxation of the perfect supercell, and band edges in the primitive cell, in our DFT code (144 atoms): 14 s on one H200.", "HISS in our DFT code: both charges' relaxations, the points of both curves, and the searches for lower electronic states (144 atoms): 184 s on one H100.", "HISS relaxation of the perfect supercell, and band edges in the primitive cell, in our DFT code (144 atoms): 24 s on one H200.", "r²SCAN in our DFT code: both charges' relaxations, the points of both curves, and the searches for lower electronic states (144 atoms): 579 s on 32 vCPUs (AMD EPYC 9755).", "r²SCAN relaxation of the perfect supercell, and band edges in the primitive cell, in our DFT code (144 atoms): 10 s on 32 vCPUs (AMD EPYC)."]}